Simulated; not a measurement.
{"material": "amorphous SiTiO₄ on monolayer WS₂", "family": "amorphous insulators on monolayer channels", "design": {"channel": "WS2", "host": "Si", "guest": "Ti", "share": 0.5, "nitrogen": 0}, "what": "one periodic stack of amorphous SiTiO₄ and monolayer WS₂, with two interfaces", "formula": "Ti20W12H8O84S24Si20", "method": "A stack is periodic, with one perfect trigonal prismatic sheet of 12 formula units between the two faces of a film of the insulator. The film was melted and quenched alone by the learned potential PET-MAD, with every mass set to 25 u, and four hydrogens on each face, which extra anions balance (two H₂O in an oxide). Restraints kept it within 21 Å, the anions apart, and each hydrogen on an anion near its face. That potential, with D3's dispersion, laid the sheet on the film and set the stack's height. Then r²SCAN+rVV10 relaxed its atoms for up to about eight steps at Γ, and r²SCAN at one other k-point lined up the sheet and the film's middle by the potentials at their atoms. The insulator's edges are medians over 6 cells of the glass alone, which PET-MAD quenched and r²SCAN relaxed. They are from PBE0 with 1/ε∞ of exact exchange, in one snapshot of PET-MAD's zero-point and 300 K vibrations. The sheet is cut from the 2H crystal, as r²SCAN+rVV10 relaxes that. Its edges are the free sheet's in HSE06, each moved as spin–orbit coupling moves r²SCAN's. The code is our DFT code, but for the crystal, the spin–orbit shifts and the glass's ε∞, which are VASP's.", "check_against_measurements": {"summary": "This method failed its check, against 20 barriers for holes by photoemission on MoS₂ and WS₂ of one or more layers. A change of insulator was 1.31 eV off (root mean square), where 0.5 was allowed and predicting no change gives 1.28. The values were 1.0 eV off, and the worst, one each of TiO₂ and ZnO, 2.5 eV. Three changes of channel on silica were 0.95 eV off, against 0.57. Six conduction edges by internal photoemission were from 0.4 eV too low to 1.4 eV too high. These figures are from before hydrogen was tethered to the anions in the melt. The channel's gap, which the barrier for electrons subtracts, is unchecked, as are the density, the permittivity and the bonds.", "properties": {}}, "caveats": ["The barriers rest on the dipoles of the film's faces, which the potential and the assumed amount of hydrogen set, and the standard errors leave that out. The potential feels no long-range field, and nothing keeps a film unpolarised. So a stack's barriers are for the film's middle, between faces whose own can differ by 2 eV. An insulator that is grown on a sheet may meet it quite differently, and its screening of the sheet's gap isn't included.", "A stack has a gap if r²SCAN gives it over 0.3 eV at its one k-point. The others are averaged in, and the mean is unsound if they are the majority.", "By our own rule, a cell is partly crystallised if its cations' strongest Bragg peak is over half a perfect crystal's. Glassy ones have 0.15 to 0.4 of it, and some lie between.", "The hybrid's gaps of these glasses can miss those of real films by about 2 eV either way. Silica's is 9.9 eV against a measured 8.9 (Afanas'ev and Stesmans, 2000).", "The quick quench leaves defects in some films, such as molecules of water, or silicon with under four anions."], "against_photoemission": "This very pair wasn't compared. In the check's SiO₂ on monolayer WS₂, the barrier for holes is 0.97 eV above one group's measured value. In the check's SiO₂ on multilayer WS₂, the insulator's conduction edge over the channel's valence edge is 0.59 eV above one group's measured value, and the barrier for holes is 0.85 eV above one group's measured value. This design may miss by another amount.", "this_stack": {"electron_barrier_ev": -0.189, "hole_barrier_ev": 4.683, "r2scan_gap_at_one_k_point_ev": 0.423}, "mean_of_all_stacks": {"electron_barrier_ev": 0.692, "hole_barrier_ev": 3.798, "percent_with_a_gap": 100.0}, "partly_crystallised": false, "strongest_bragg_peak_of_the_cations": 0.228, "closest_pair_across_without_hydrogen": {"atoms": "S–O", "angstrom": 2.97}, "hydrogens_on_no_anion": 0, "oxygens_with_two_or_more_hydrogens": 1, "silicons_with_under_four_anions": 0, "quench_ps": 13.8, "structure_from_learned_potential": {"lattice_angstrom": [[10.97, 0.0, 0.0], [-5.485, 9.5, 0.0], [0.0, 0.0, 26.096]], "sites_fractional": [["W", 0.1386, 0.6678, 0.0571], ["S", 0.8052, 0.335, 0.998], ["S", 0.8056, 0.3353, 0.1175], ["W", 0.3049, 0.002, 0.0573], ["S", 0.9714, 0.6683, 0.9977], ["S", 0.9728, 0.6692, 0.1172], ["W", 0.138, 0.1683, 0.0575], ["S", 0.8051, 0.8347, 0.9975], ["S", 0.8051, 0.8347, 0.1174], ["W", 0.3056, 0.5018, 0.0573], ["S", 0.9719, 0.1682, 0.9977], ["S", 0.9722, 0.1687, 0.1175], ["W", 0.4721, 0.8342, 0.0574], ["S", 0.1385, 0.5009, 0.9973], ["S", 0.1391, 0.502, 0.1168], ["W", 0.4726, 0.3351, 0.0577], ["S", 0.1375, 0.0019, 0.9979], ["S", 0.1376, 0.0019, 0.1165], ["W", 0.6384, 0.6684, 0.0572], ["S", 0.3061, 0.3346, 0.9978], ["S", 0.3054, 0.3346, 0.1173], ["W", 0.8052, 0.0014, 0.0576], ["S", 0.4723, 0.668, 0.9974], ["S", 0.4721, 0.6681, 0.1174], ["W", 0.6383, 0.168, 0.0578], ["S", 0.3056, 0.835, 0.9976], ["S", 0.3051, 0.8356, 0.1167], ["W", 0.8054, 0.5019, 0.0577], ["S", 0.4727, 0.169, 0.9978], ["S", 0.4712, 0.1678, 0.1172], ["W", 0.9714, 0.8351, 0.0575], ["S", 0.639, 0.5015, 0.9978], ["S", 0.6389, 0.5027, 0.1172], ["W", 0.9725, 0.335, 0.0575], ["S", 0.6387, 0.0018, 0.9979], ["S", 0.6381, 0.0014, 0.1175], ["Si", 0.705, 0.5505, 0.3602], ["O", 0.8207, 0.2376, 0.4721], ["O", 0.529, 0.8976, 0.3357], ["Ti", 0.561, 0.4136, 0.6249], ["O", 0.3704, 0.1817, 0.7209], ["Ti", 0.3593, 0.821, 0.586], ["O", 0.9619, 0.0943, 0.5267], ["O", 0.3494, 0.9707, 0.6092], ["O", 0.3126, 0.1965, 0.8155], ["O", 0.4418, 0.4603, 0.657], ["Ti", 0.9102, 0.2697, 0.6413], ["O", 0.2462, 0.5468, 0.4155], ["O", 0.4746, 0.215, 0.6269], ["Si", 0.2242, 0.824, 0.2975], ["Ti", 0.3912, 0.732, 0.3707], ["Ti", 0.992, 0.0481, 0.5937], ["O", 0.1697, 0.2484, 0.744], ["O", 0.8914, 0.4281, 0.6253], ["O", 0.625, 0.656, 0.8937], ["O", 0.8443, 0.6881, 0.3405], ["O", 0.5155, 0.7466, 0.4297], ["O", 0.2694, 0.0075, 0.2054], ["O", 0.985, 0.3264, 0.704], ["O", 0.4606, 0.53, 0.4882], ["O", 0.9164, 0.8794, 0.4232], ["O", 0.9513, 0.4035, 0.3921], ["O", 0.6509, 0.9653, 0.7881], ["O", 0.364, 0.2358, 0.276], ["Ti", 0.8955, 0.4855, 0.4489], ["O", 0.3409, 0.9917, 0.3055], ["O", 0.7385, 0.8628, 0.3665], ["O", 0.1525, 0.1029, 0.4602], ["Ti", 0.3829, 0.0529, 0.6815], ["O", 0.8923, 0.7177, 0.8431], ["Si", 0.0612, 0.3068, 0.7538], ["O", 0.6065, 0.2401, 0.3131], ["Ti", 0.3079, 0.0336, 0.8331], ["O", 0.7449, 0.1018, 0.6364], ["Ti", 0.5875, 0.5584, 0.7209], ["O", 0.3793, 0.7522, 0.7738], ["O", 0.1179, 0.4965, 0.2326], ["Si", 0.3215, 0.2671, 0.7597], ["O", 0.3356, 0.3429, 0.4126], ["O", 0.7488, 0.4373, 0.3844], ["O", 0.0242, 0.6546, 0.4268], ["O", 0.7485, 0.9736, 0.4598], ["O", 0.7506, 0.1171, 0.375], ["O", 0.169, 0.8908, 0.798], ["Si", 0.1998, 0.2605, 0.4479], ["Ti", 0.9936, 0.9446, 0.4848], ["O", 0.44, 0.4319, 0.7598], ["Si", 0.8141, 0.0182, 0.773], ["O", 0.0957, 0.8574, 0.4898], ["O", 0.0092, 0.4782, 0.5002], ["O", 0.6361, 0.5974, 0.4069], ["Ti", 0.983, 0.8735, 0.3515], ["O", 0.2046, 0.914, 0.696], ["O", 0.2307, 0.722, 0.3399], ["O", 0.3918, 0.3227, 0.5595], ["O", 0.3048, 0.8538, 0.4407], ["Si", 0.4231, 0.9676, 0.4805], ["O", 0.0695, 0.2758, 0.4239], ["Si", 0.722, 0.096, 0.4403], ["O", 0.1383, 0.9048, 0.3871], ["O", 0.5864, 0.712, 0.6856], ["Ti", 0.3427, 0.1294, 0.5694], ["Si", 0.0429, 0.3854, 0.277], ["O", 0.8207, 0.8981, 0.6145], ["O", 0.1581, 0.4678, 0.7775], ["O", 0.927, 0.6474, 0.5602], ["O", 0.7968, 0.7638, 0.505], ["O", 0.2057, 0.3435, 0.5039], ["O", 0.0301, 0.1844, 0.6342], ["O", 0.0062, 0.2346, 0.2557], ["Ti", 0.2129, 0.0533, 0.2561], ["Ti", 0.7058, 0.7995, 0.4358], ["O", 0.2833, 0.5921, 0.6911], ["O", 0.8893, 0.3722, 0.2924], ["O", 0.0923, 0.8545, 0.2922], ["O", 0.4409, 0.8732, 0.5237], ["O", 0.9518, 0.7797, 0.7415], ["O", 0.5609, 0.0577, 0.4453], ["O", 0.6701, 0.4812, 0.6818], ["Ti", 0.7742, 0.3051, 0.3454], ["O", 0.602, 0.3592, 0.2252], ["O", 0.4294, 0.6065, 0.3483], ["O", 0.3518, 0.5422, 0.5786], ["O", 0.4514, 0.0068, 0.8154], ["O", 0.0327, 0.0275, 0.2314], ["Si", 0.783, 0.6194, 0.5313], ["Si", 0.9566, 0.0757, 0.2726], ["O", 0.1223, 0.6711, 0.7413], ["Ti", 0.4151, 0.6139, 0.6458], ["Si", 0.1071, 0.4192, 0.3891], ["O", 0.2484, 0.7681, 0.2422], ["O", 0.697, 0.6575, 0.7747], ["O", 0.4841, 0.9879, 0.7166], ["Si", 0.6968, 0.9644, 0.3369], ["O", 0.1842, 0.6676, 0.5908], ["O", 0.3871, 0.0771, 0.5091], ["O", 0.0045, 0.3379, 0.5721], ["Si", 0.3615, 0.4433, 0.5355], ["Ti", 0.7009, 0.918, 0.655], ["O", 0.0144, 0.0449, 0.3269], ["O", 0.7847, 0.0113, 0.2837], ["O", 0.5895, 0.4656, 0.3165], ["Si", 0.1122, 0.8131, 0.7427], ["Ti", 0.0043, 0.5373, 0.5741], ["O", 0.2746, 0.0004, 0.9004], ["Si", 0.4914, 0.9237, 0.7733], ["Si", 0.1417, 0.8168, 0.4358], ["Si", 0.855, 0.7725, 0.7902], ["O", 0.8061, 0.9819, 0.7125], ["Ti", 0.9941, 0.2869, 0.5091], ["Si", 0.2367, 0.6201, 0.7476], ["O", 0.7679, 0.5095, 0.4853], ["O", 0.4945, 0.8111, 0.6237], ["O", 0.6567, 0.5406, 0.5729], ["Si", 0.5311, 0.3213, 0.2822], ["Ti", 0.4388, 0.5377, 0.4168], ["O", 0.8684, 0.924, 0.8023], ["O", 0.1544, 0.0421, 0.5779], ["O", 0.1321, 0.4072, 0.3293], ["O", 0.9271, 0.1832, 0.7862], ["H", 0.2582, 0.8339, 0.215], ["H", 0.7026, 0.4011, 0.2236], ["H", 0.1684, 0.5999, 0.2358], ["H", 0.4411, 0.027, 0.3059], ["H", 0.298, 0.9434, 0.922], ["H", 0.5775, 0.6312, 0.8611], ["H", 0.7188, 0.6748, 0.8854], ["H", 0.988, 0.7742, 0.8545]]}, "structure_after_r2scan": {"lattice_angstrom": [[10.97, 0.0, 0.0], [-5.485, 9.5, 0.0], [0.0, 0.0, 26.096]], "sites_fractional": [["W", 0.1017, 0.6735, 0.0533], ["S", 0.7694, 0.3415, 0.9936], ["S", 0.7695, 0.3414, 0.1138], ["W", 0.2694, 0.009, 0.0537], ["S", 0.9354, 0.6751, 0.9934], ["S", 0.9363, 0.6747, 0.1139], ["W", 0.1026, 0.1749, 0.0541], ["S", 0.7699, 0.8419, 0.9937], ["S", 0.7694, 0.8413, 0.114], ["W", 0.2697, 0.5084, 0.0536], ["S", 0.9362, 0.1746, 0.9937], ["S", 0.9361, 0.1749, 0.1142], ["W", 0.4373, 0.841, 0.0536], ["S", 0.1026, 0.5074, 0.9933], ["S", 0.1028, 0.5084, 0.1135], ["W", 0.4366, 0.3416, 0.0536], ["S", 0.1019, 0.0089, 0.994], ["S", 0.1031, 0.0082, 0.1138], ["W", 0.6029, 0.6746, 0.0535], ["S", 0.2693, 0.3413, 0.9937], ["S", 0.27, 0.3419, 0.114], ["W", 0.7697, 0.0083, 0.0539], ["S", 0.4365, 0.6743, 0.9933], ["S", 0.4364, 0.6746, 0.1139], ["W", 0.6026, 0.1747, 0.0537], ["S", 0.2698, 0.8408, 0.9942], ["S", 0.2692, 0.8405, 0.1129], ["W", 0.7692, 0.5082, 0.0537], ["S", 0.4363, 0.1749, 0.9933], ["S", 0.4364, 0.1753, 0.1136], ["W", 0.9362, 0.8418, 0.0539], ["S", 0.6029, 0.508, 0.9935], ["S", 0.6027, 0.5084, 0.1138], ["W", 0.9363, 0.3413, 0.0537], ["S", 0.6035, 0.0083, 0.9936], ["S", 0.6026, 0.008, 0.1139], ["Si", 0.7165, 0.55, 0.361], ["O", 0.8355, 0.2327, 0.4758], ["O", 0.5397, 0.9004, 0.3366], ["Ti", 0.5742, 0.4107, 0.6276], ["O", 0.3643, 0.176, 0.7218], ["Ti", 0.3735, 0.8192, 0.5878], ["O", 0.9745, 0.0967, 0.5302], ["O", 0.367, 0.9716, 0.6087], ["O", 0.3197, 0.1953, 0.8184], ["O", 0.4533, 0.4553, 0.6586], ["Ti", 0.9195, 0.264, 0.6409], ["O", 0.2592, 0.5454, 0.4183], ["O", 0.4831, 0.212, 0.6295], ["Si", 0.2398, 0.8229, 0.2962], ["Ti", 0.4038, 0.7334, 0.3712], ["Ti", 0.0059, 0.0445, 0.5962], ["O", 0.1732, 0.2492, 0.7483], ["O", 0.8958, 0.4178, 0.6238], ["O", 0.6257, 0.6892, 0.8855], ["O", 0.8537, 0.6881, 0.3404], ["O", 0.5252, 0.7458, 0.431], ["O", 0.2812, 0.0092, 0.2052], ["O", 0.9907, 0.3216, 0.7039], ["O", 0.4759, 0.5318, 0.4894], ["O", 0.9232, 0.8627, 0.4235], ["O", 0.963, 0.402, 0.3957], ["O", 0.6521, 0.9645, 0.7885], ["O", 0.3762, 0.2345, 0.279], ["Ti", 0.9114, 0.4917, 0.4507], ["O", 0.3554, 0.9902, 0.3047], ["O", 0.7444, 0.8632, 0.3677], ["O", 0.1573, 0.0973, 0.4615], ["Ti", 0.3828, 0.0511, 0.6826], ["O", 0.9138, 0.727, 0.842], ["Si", 0.0633, 0.3064, 0.7558], ["O", 0.6224, 0.2429, 0.3146], ["Ti", 0.3024, 0.0241, 0.8342], ["O", 0.7556, 0.0966, 0.6328], ["Ti", 0.5973, 0.5522, 0.7236], ["O", 0.3797, 0.7495, 0.7765], ["O", 0.1425, 0.4937, 0.2357], ["Si", 0.3242, 0.2639, 0.7628], ["O", 0.3459, 0.3412, 0.4144], ["O", 0.7652, 0.4412, 0.3858], ["O", 0.0423, 0.6572, 0.4266], ["O", 0.7696, 0.9719, 0.4608], ["O", 0.7655, 0.1181, 0.3771], ["O", 0.1882, 0.9049, 0.7871], ["Si", 0.211, 0.2561, 0.4499], ["Ti", 0.9977, 0.9336, 0.485], ["O", 0.4457, 0.4283, 0.7614], ["Si", 0.8155, 0.0174, 0.7742], ["O", 0.1084, 0.8559, 0.4908], ["O", 0.0201, 0.4775, 0.5023], ["O", 0.6461, 0.5965, 0.4075], ["Ti", 0.0014, 0.8694, 0.3511], ["O", 0.1995, 0.9102, 0.6867], ["O", 0.2439, 0.7209, 0.3394], ["O", 0.4118, 0.3227, 0.5597], ["O", 0.3199, 0.8526, 0.4418], ["Si", 0.4387, 0.9641, 0.4819], ["O", 0.0809, 0.2754, 0.4279], ["Si", 0.7396, 0.0935, 0.4427], ["O", 0.1578, 0.9105, 0.3886], ["O", 0.6002, 0.7062, 0.6864], ["Ti", 0.358, 0.1274, 0.5701], ["Si", 0.0614, 0.3847, 0.2797], ["O", 0.8356, 0.8921, 0.6168], ["O", 0.1562, 0.4691, 0.7781], ["O", 0.9447, 0.6448, 0.5628], ["O", 0.8198, 0.7697, 0.5119], ["O", 0.2217, 0.3406, 0.506], ["O", 0.0451, 0.1827, 0.6355], ["O", 0.0245, 0.2329, 0.26], ["Ti", 0.2272, 0.0549, 0.2559], ["Ti", 0.7155, 0.7972, 0.4333], ["O", 0.2964, 0.5891, 0.6936], ["O", 0.9082, 0.3737, 0.295], ["O", 0.1068, 0.852, 0.2932], ["O", 0.4529, 0.867, 0.525], ["O", 0.9558, 0.7807, 0.7391], ["O", 0.5778, 0.0523, 0.4474], ["O", 0.6795, 0.4725, 0.6852], ["Ti", 0.7892, 0.3067, 0.3469], ["O", 0.6107, 0.3581, 0.2263], ["O", 0.4415, 0.6073, 0.3496], ["O", 0.3684, 0.5399, 0.5802], ["O", 0.4515, 0.998, 0.8232], ["O", 0.041, 0.0198, 0.2351], ["Si", 0.8008, 0.6209, 0.5352], ["Si", 0.9675, 0.072, 0.2752], ["O", 0.1304, 0.6738, 0.7358], ["Ti", 0.4278, 0.6105, 0.648], ["Si", 0.1185, 0.4176, 0.3925], ["O", 0.2631, 0.7657, 0.2415], ["O", 0.7084, 0.6508, 0.7765], ["O", 0.4755, 0.9842, 0.7216], ["Si", 0.7074, 0.9683, 0.3377], ["O", 0.2007, 0.6635, 0.5939], ["O", 0.4012, 0.074, 0.5094], ["O", 0.0281, 0.343, 0.5744], ["Si", 0.3786, 0.4419, 0.5368], ["Ti", 0.7127, 0.9142, 0.6548], ["O", 0.0181, 0.0371, 0.3307], ["O", 0.7959, 0.0135, 0.2851], ["O", 0.5992, 0.4638, 0.3184], ["Si", 0.1162, 0.814, 0.736], ["Ti", 0.0202, 0.5333, 0.5756], ["O", 0.2074, 0.949, 0.8924], ["Si", 0.4899, 0.9212, 0.778], ["Si", 0.1583, 0.8198, 0.4367], ["Si", 0.8656, 0.7739, 0.7905], ["O", 0.8097, 0.9849, 0.7131], ["Ti", 0.0091, 0.2823, 0.5117], ["Si", 0.2412, 0.6204, 0.7479], ["O", 0.783, 0.5168, 0.4866], ["O", 0.5088, 0.8092, 0.6261], ["O", 0.6741, 0.5413, 0.5764], ["Si", 0.5436, 0.3209, 0.2833], ["Ti", 0.4467, 0.5355, 0.4183], ["O", 0.8722, 0.923, 0.8013], ["O", 0.1714, 0.0445, 0.5793], ["O", 0.1458, 0.4045, 0.3332], ["O", 0.9272, 0.183, 0.7874], ["H", 0.2703, 0.826, 0.2127], ["H", 0.7099, 0.3953, 0.2213], ["H", 0.1898, 0.5971, 0.2366], ["H", 0.4556, 0.0263, 0.3043], ["H", 0.2311, 0.9055, 0.9203], ["H", 0.5708, 0.6178, 0.8605], ["H", 0.7153, 0.6925, 0.8848], ["H", 0.9965, 0.794, 0.8607]]}, "definitions": "The barrier for holes is the channel's valence edge less the insulator's, and that for electrons is the insulator's conduction edge less the channel's. By our own rule, the glass's valence edge passes over one filled level for every 20 anions, which in oxides usually puts it 0.2 to 0.7 eV under the highest, and with nitrogen can put it further. Its conduction edge passes over up to as many empty levels that are spread over fewer than ten atoms.", "run_times": ["r²SCAN and HSE06 on the channel in our DFT code, 2 runs (3 to 12 atoms): 22 to 28 s each on 16 vCPUs (AMD EPYC, Intel Xeon).", "melt, quench and vibrations of the glass with PET-MAD, 6 runs (108 atoms): 1,523 to 1,794 s each on 4 vCPUs (AMD EPYC).", "r²SCAN relaxation of the glass in our DFT code, 6 runs (108 atoms): 120 to 545 s each on 16 vCPUs (AMD EPYC, Intel Xeon).", "levels of the glass in our DFT code, once with HSE06 and twice with dielectric-dependent PBE0, 6 runs (108 atoms): 301 to 599 s each on 16 vCPUs (AMD EPYC, Intel Xeon).", "melt and quench of the film with PET-MAD, 16 runs (132 atoms): 2,053 to 3,005 s each on 4 vCPUs (AMD EPYC).", "relaxation of the sheet on the film with PET-MAD and D3, 16 runs (168 atoms): 246 to 609 s each on 4 vCPUs (AMD EPYC, Intel Xeon).", "r²SCAN+rVV10 relaxation of the stack in our DFT code, 16 runs (168 atoms): 70 to 184 s each on 16 vCPUs (AMD EPYC, Intel Xeon)."]}